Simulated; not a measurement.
{"formula": "BiSbSe3", "space_group": "Pnma", "property": "orbital make-up of the electronic states", "method": {"name": "r²SCAN+rVV10, with Löwdin's projections of the states", "program": "our DFT code", "known_error": "In our tests on 61 crystals, our DFT code and VASP agreed within 0.05 eV on a centre and 1 point on a share nine times in ten, but another choice of orbitals often changes a share by 10 to 60% of itself, and typically moves a centre by 0.1 eV, or by 0.3 for an early metal's d and 0.7 for a metal's p."}, "notes": ["Our DFT code projects the states on free atoms' orbitals, made orthogonal by Löwdin's method, and our own script averages over energy, so counts and shares are approximate.", "A shell's centre is the mean energy of the middle 80% of its filled states, over all its element's atoms, and its marks are the means around their 10% and 90% points. Its count includes its share of the bonds, so a formally empty shell has one too.", "Energies are from the valence-band top, and states are counted down to −17 eV. A shell may have gaps between its marks, so its centre is a mean and needn't be a level. Weight in a distant band can pull a mark far out, and the centre too.", "The shares of the highest filled and the lowest empty state are means over any states that are degenerate with them. Those within 0.3 eV can differ, since a flatter band nearby can outweigh that state.", "The rest of the states lies in shells that aren't named, such as most elements' outer s, or in no orbital, as between the atoms.", "These states are calculated without spin–orbit coupling, which would split Bi 6p, Sb 5p and Se 4p, and could mix or swap the make-up of the band edges.", "The remaining notes are on the crystal's structure and ground state.", "The ground state's band edges weren't searched for again with spin–orbit coupling, so its gap with that may be too wide. The ground state's two gaps alone don't show whether spin–orbit coupling has inverted the bands.", "Without spin–orbit coupling, the gap in r²SCAN+rVV10 of a compound of Pb, Bi or Po can be far wider than the real one, as it is in PbTe and Bi₂Te₃.", "With spin–orbit coupling a gap in r²SCAN+rVV10 is usually too narrow, unless the bands are inverted, so it needn't be nearer the real one than the gap without."], "values": {"filled_shells": {"Bi 6s": {"electrons_per_atom": 2.0, "centre_eV": -10.27, "lower_mark_eV": -13.6, "upper_mark_eV": -4.1}, "Bi 6p": {"electrons_per_atom": 2.3, "centre_eV": null, "lower_mark_eV": null, "upper_mark_eV": -1.6}, "Sb 5s": {"electrons_per_atom": 1.9, "centre_eV": -8.18, "lower_mark_eV": -12.6, "upper_mark_eV": -1.3}, "Sb 5p": {"electrons_per_atom": 2.5, "centre_eV": null, "lower_mark_eV": null, "upper_mark_eV": -1.4}, "Se 4p": {"electrons_per_atom": 4.5, "centre_eV": -2.25, "lower_mark_eV": -5.3, "upper_mark_eV": -0.5}}, "shares_within_0.3_eV_of_the_valence_band_top_percent": {"Se 4p": 80, "Sb 5s": 8, "Sb 5p": 5, "Bi 6p": 2, "Bi 6s": 2, "the rest": 2}, "shares_within_0.3_eV_of_the_conduction_band_bottom_percent": {"Bi 6p": 42, "Sb 5p": 22, "Se 4p": 20, "Sb 5s": 1, "Bi 6s": 1, "the rest": 14}, "shares_of_the_highest_filled_state_percent": {"Se 4p": 80, "Sb 5s": 9, "Sb 5p": 3, "Bi 6s": 3, "Bi 6p": 2, "the rest": 3}, "shares_of_the_lowest_empty_state_percent": {"Bi 6p": 34, "Sb 5p": 31, "Se 4p": 18, "Sb 5s": 1, "the rest": 16}}, "structure": {"cell": {"a": 11.902, "b": 4.065, "c": 11.578}, "sites": [["Bi", "4c", 0.0098, 0.25, 0.1671], ["Sb", "4c", 0.3517, 0.25, 0.9546], ["Se", "4c", 0.0543, 0.25, 0.6293], ["Se", "4c", 0.2105, 0.25, 0.3049], ["Se", "4c", 0.3728, 0.25, 0.5556]], "relaxed_in": "r²SCAN+rVV10", "starting_structure": "a calculated one from the Materials Project"}, "ground_state": {"method": "r²SCAN+rVV10", "program": "our DFT code", "energy_above_hull_meV_per_atom": 5, "magnetic_order": "none"}, "notes_on_the_results": {"notes": ["Part of Bi 6p lies far down, among the s bands, which pull its lower mark down to −10.7 eV, and can pull its centre too, which comes out at −3.72 eV, so neither is given as a value.", "Part of Sb 5p lies far down, among the s bands, which pull its lower mark down to −10.5 eV, and can pull its centre too, which comes out at −3.72 eV, so neither is given as a value."]}, "run_times": {"this_property": ["Our DFT code, r²SCAN+rVV10 single point with density of states (20 atoms, 54 k-points, 350-point k-mesh for the density of states): 69 s on 16 vCPUs (AMD EPYC)."]}}